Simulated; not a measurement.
{"formula": "La8Cu2In", "space_group": "C2/m", "property": "Bader charges", "method": {"name": "r²SCAN, with Bader's analysis of the density", "program": "our DFT code", "known_error": "In our tests on over 100 crystals, our DFT code's and VASP's mean charges of an element differed by 0.01 e in the median, and by about 0.3 e at most, in perchlorates, where our DFT code's match a calculation with all the electrons."}, "notes": ["Sites are numbered by element in the order of the structure's list, and are given only where an element's atoms differ by 0.05 e or more.", "A Bader charge is not an oxidation state: in a salt it's usually smaller, and in an alloy it also counts how the atoms share the space.", "Our own script averages the atoms' charges, and gives any maximum of the density on a bond between two like atoms of a non-metal or metalloid to those atoms.", "Electrons between the atoms, as in an electride, count as an atom's unless the density has a maximum there."], "structure": {"cell": {"a": 18.353, "b": 5.095, "c": 8.02, "beta": 114.72}, "sites": [["La", "4i", 0.0898, 0, 0.4684], ["La", "4i", 0.1828, 0, 0.9908], ["La", "4i", 0.3142, 0, 0.6952], ["La", "4i", 0.4589, 0, 0.2364], ["Cu", "4i", 0.3164, 0, 0.3355], ["In", "2a", 0, 0, 0]], "relaxed_in": "r²SCAN", "starting_structure": "a calculated one from the Alexandria database"}, "values": {"mean_charges_e": {"La": 0.63, "Cu": -1.65, "In": -1.74}, "charges_of_unlike_sites_e": {"La1": 0.46, "La2": 0.61, "La3": 0.77, "La4": 0.68}, "mean_basin_volumes_Å3": {"La": 30.2, "Cu": 28.6, "In": 41.8}}, "ground_state": {"method": "r²SCAN", "program": "our DFT code", "energy_above_hull_meV_per_atom": 22, "magnetic_order": "none"}, "run_times": {"this_property": ["Our DFT code, r²SCAN single point with Bader charges (11 atoms, 240 k-points): 20 s on 16 vCPUs (AMD EPYC)."]}}